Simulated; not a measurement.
{"formula": "CdSnAs2", "space_group": "I-42d", "property": "sound speeds, the Debye temperature, and rough estimates of the thermal conductivity", "method": {"name": "Christoffel's equation for sound, starting from the crystal as relaxed in vdW-DF3-opt2", "program": "VASP 6.6.1", "run_in": "vdW-DF3-opt2", "by_quantity": ["Debye temperature, longitudinal speed of sound, transverse speed of sound: vdW-DF3-opt2, from the elastic constants"], "in_general": "The elastic constants, from strained cells in the ground state's own method, give the speeds and the Debye temperature. Cahill's model gives the conductivity of a glass, and Slack's formula a rough one for the crystal, with no scattering calculated and the anharmonicity guessed from Poisson's ratio. In our test on 51 measured crystals, with r²SCAN's elastic constants, Slack's was typically off by a factor of 2.6, either way. The ground state's own program gives the stresses. Our own scripts fit the elastic constants to them, and apply the published formulas."}, "values": {"longitudinal_sound_speed_of_a_polycrystal_in_km/s": 3.83, "shear_sound_speed_of_a_polycrystal_in_km/s": 2.03, "Debye_mean_of_the_sound_speeds_in_km/s": 2.24, "highest_sound_speed_in_any_direction_in_km/s": 4.08, "lowest_sound_speed_in_any_direction_in_km/s": 1.6, "acoustic_impedance_of_a_polycrystal_in_MRayl": 21.1, "Debye_temperature_from_the_elastic_constants_in_K": 218, "least_lattice_thermal_conductivity_at_300_K_by_Cahill's_model_in_W/(m_K)": 0.45, "lattice_thermal_conductivity_at_300_K_by_Slack's_formula_in_W/(m_K)": 2.4}, "structure": {"cell": {"a": 6.157, "c": 12.084}, "sites": [["Cd", "4a", 0, 0, 0], ["Sn", "4b", 0, 0, 0.5], ["As", "8d", 0.2516, 0.25, 0.125]], "relaxed_in": "vdW-DF3-opt2", "starting_structure": "a calculated one from the Materials Project"}, "notes_on_the_results": {"notes": ["Sound, from the elastic constants by VASP's vdW-DF3-opt2: in a polycrystal 3.83 km/s lengthwise and 2.03 in shear, from a bulk modulus of 50.7 GPa, a shear modulus of 22.7 GPa and a density of 5.52 g/cm³. Its acoustic impedance is 21.1 MRayl.", "The three waves' speeds in km/s are 3.57, 2.37 and 2.35 along a; 3.52, 2.37 and 2.37 along c. Over all directions they range from 1.60 to 4.08.", "Debye temperature: 218 K, from a mean speed of 2.24 km/s, which is over the single crystal's directions and weights the slowest waves most.", "Cahill's model gives 0.45 W/(m K) at 300 K for the conductivity that its lattice would have as a glass, which is roughly the least that it could have.", "Slack's formula gives 2.4 W/(m K) at 300 K, for 8 atoms in the primitive cell and a Grüneisen parameter of 1.81, which is only guessed from Poisson's ratio, 0.31. No scattering of phonons was calculated."]}, "run_times": {"this_calculation": ["The learned potential PET-OMat, finite-difference Hessian to precondition DFT's relaxation, 4 runs (8 atoms): 7 s each on 4 vCPUs (AMD EPYC), summing to 28 s.", "VASP, vdW-DF3-opt2 relaxation in a fixed cell for the elastic constants, 4 runs (8 atoms, 11×11×11 k-mesh): from 12 min (2 steps) to 36 min (3 steps) on 16 vCPUs, summing to 99 min.", "Together these used 26 vCPU-hours."]}}